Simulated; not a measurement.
{"formula": "Na2SrGeS4", "space_group": "R3c", "property": "relaxed structure and ground state", "method": {"name": "LAK", "program": "VASP 6.6.1", "in_general": "The crystal is relaxed with density functional theory in VASP, a plane-wave PAW code, using LAK, a meta-GGA functional, with spin. DFT starts from a learned potential's guess (PET-MAD or PET-OMat) where that lies near the starting structure, and from the starting structure too where the guess goes far. A few collinear magnetic orders are tried wherever a moment survives, and the relaxation keeps the starting symmetry unless such an order lowers it. All this is at 0 K, for perfectly ordered crystals, without zero-point energy, spin–orbit coupling, a Hubbard U or long-range dispersion forces. VASP gives the energies, forces and stresses, and our own optimiser moves the atoms and the cell, with the stress corrected for the finite cutoff."}, "values": {"volume_Å3_per_atom": 23.6, "density_g_per_cm3": 2.94, "formation_energy_eV_per_atom": -1.396, "band_gap_eV": 3.37, "least_direct_gap_eV": 3.37, "magnetic_order": "none"}, "structure": {"cell": {"a": 23.706, "c": 6.983}, "sites": [["Na", "18b", 0.0064, 0.4649, 0], ["Na", "18b", 0.0672, 0.3581, 0.8131], ["Sr", "18b", 0.1453, 0.0107, 0.2738], ["Ge", "18b", 0.0006, 0.1921, 0.7774], ["S", "18b", 0.0026, 0.254, 0.5308], ["S", "18b", 0.0088, 0.1069, 0.6815], ["S", "18b", 0.0748, 0.255, 0.9916], ["S", "18b", 0.1839, 0.425, 0.6106]], "relaxed_in": "LAK", "starting_structure": "a measured one from the Crystallography Open Database", "before_relaxation": {"space_group": "R3c", "cell": {"a": 23.543, "c": 6.946}, "sites": [["Na", "18b", 0.0043, 0.465, 0], ["Na", "18b", 0.0636, 0.3544, 0.8247], ["Sr", "18b", 0.1475, 0.0087, 0.2852], ["Ge", "18b", 0.0008, 0.1892, 0.7867], ["S", "18b", 0.0023, 0.2504, 0.5418], ["S", "18b", 0.0067, 0.1022, 0.6912], ["S", "18b", 0.0779, 0.2486, 0.9951], ["S", "18b", 0.1849, 0.4273, 0.6203]]}}, "measured": ["Measured at an unlisted temperature: a = 23.543 Å and c = 6.946 Å (Wu et al., Chemical Science, 2019; COD 1550650). The relaxed volume is 1.9% larger. In the measured cell, the relaxed fractional coordinates put every atom within 0.20 Å of its measured place."], "notes_on_the_results": {"notes": ["Relaxed Na₂SrGeS₄: space group R3c, 48 atoms in the primitive cell, 23.60 Å³ per atom, 2.94 g/cm³", "Neighbours: Na1 has 6 S at 2.80 to 3.00 Å [NaS₆ octahedron, angles 79 to 99°]. Na2 has 6 S at 2.79 to 3.28 Å. Sr has 7 S at 3.01 to 3.23 Å. Ge has 4 S (1 at 2.22, 2 at 2.23 and 1 at 2.25 Å) [GeS₄ tetrahedron, angles 103 to 114°]. S1 has 1 Ge at 2.25 Å, 5 Na at 2.88 to 3.28 Å and 1 Sr at 3.23 Å. S2 has 1 Ge at 2.23 Å and 3 Sr (1 at 3.01, 1 at 3.03 and 1 at 3.07 Å). S3 has 1 Ge at 2.22 Å, 4 Na (2 at 2.83, 1 at 2.84 and 1 at 3.11 Å) and 1 Sr at 3.22 Å. S4 has 1 Ge at 2.23 Å, 3 Na (1 at 2.79, 1 at 2.80 and 1 at 3.00 Å) and 2 Sr at 3.14 and 3.15 Å. The shortest Na–Na distance is 3.35 Å, Na–Ge 3.43 Å, Na–Sr 3.66 Å and Sr–Ge 3.68 Å.", "DFT ends in this structure both from the starting structure and from a learned potential's guess.", "Formation energy: −1.396 eV per atom, from bcc Na (space group Im-3m), fcc Sr (space group Fm-3m), Ge (space group Fd-3m) and orthorhombic S₈ (space group Fddd).", "Magnetism: no moments survive from a start with parallel spins.", "Band gap (LAK): 3.37 eV, direct, at Γ."]}, "run_times": {"this_calculation": ["The learned potential PET-MAD, first guess at the structure, which DFT may not use (48 atoms): 16 s on 4 vCPUs (Intel Xeon).", "VASP, LAK single point, 3 runs (48 atoms): from 9.9 min (5 k-points, spin-polarised, light settings) to 16 min (20 k-points) on 16 vCPUs, summing to 37 min.", "The learned potential PET-OMat, finite-difference Hessian to precondition DFT's relaxation, 2 runs (48 atoms): 15 to 17 s each on 4 vCPUs (Intel Xeon).", "VASP, LAK relaxation, 2 runs (48 atoms, 6 steps): 37 min (4 k-points) and 48 min (5 k-points) on 16 vCPUs (AMD EPYC).", "VASP, LAK single point with band energies (48 atoms, 8 k-points, bands at 35 k-points): 56 min on 16 vCPUs (AMD EPYC).", "Together these used 48 vCPU-hours."]}}